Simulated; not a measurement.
{"formula": "Pd3Sn2Te2", "space_group": "P2_1/c", "property": "relaxed structure and formation energy", "method": {"name": "r²SCAN", "program": "dft", "known_error": "On compounds other than oxides and halides in our tests, it missed measured formation enthalpies by 0.06 eV per atom and volumes by 1.6% on average. Its competing phases and elements may have used any of our builds. Put on one zero, their energies agreed within 0.13 meV per atom in nine of ten, but about one magnetic run in fifty ended in another state."}, "notes": ["A learned potential took the relaxation's first steps, and DFT finished it. No distortion of lower symmetry was looked for, except any that an order of spins or orbitals brings, so the crystal may be unstable against one.", "The values with spin–orbit coupling rest on a further run, with no atom moved. All the others leave it out.", "The hull is built from a list of measured and predicted phases of these elements, in the same method. Most of those were relaxed by a learned potential and then loosely by DFT, which in a few left the potential's cell as it was.", "In our tests the cohesive energies of 22 transition metals missed by 0.4 eV per atom on average, and a compound carries its elements' errors in proportion.", "The states at the Fermi level are averaged over about 0.1 eV.", "A label such as Pd1 counts that element's sites, in the structure's order.", "The formation energy is relative to fcc Pd (ferromagnetic in r²SCAN, unlike the real metal; the moments lower that metal by about 10 meV per Pd atom), grey Sn and trigonal Te."], "values": {"formation_energy_eV_per_atom": -0.385, "energy_above_hull_meV_per_atom": 71, "cohesive_energy_eV_per_atom": 3.72, "band_gap_eV": 0.0, "states_at_fermi_level_per_eV_per_atom": 0.36, "unenhanced_sommerfeld_coefficient_mJ_per_K2_per_mol_of_atoms": 0.85, "density_g_per_cm3": 8.47, "volume_Å3_per_atom": 22.73, "magnetic_order": "none", "formation_energy_with_spin_orbit_eV_per_atom": -0.377, "band_gap_with_spin_orbit_eV": 0.0, "states_at_fermi_level_with_spin_orbit_per_eV_per_atom": 0.36, "dimensions_of_bonding": 3, "is_polar": false, "nearest_neighbours_Å": {"Pd–Sn": 2.63, "Pd–Te": 2.7}, "neighbours": {"Pd1": "4 Te (2 at 2.70 and 2 at 2.82 Å), 2 Sn at 2.78 Å and 2 Pd at 2.87 Å", "Pd2": "3 Sn (1 at 2.63, 1 at 2.64 and 1 at 2.72 Å), 3 Te (1 at 2.77, 1 at 2.81 and 1 at 2.93 Å) and 1 Pd at 2.87 Å", "Sn": "4 Pd at 2.63 to 2.78 Å, 2 Te at 3.32 and 3.58 Å and 1 Sn at 3.46 Å [4 more Te at 3.95 to 4.06 Å]", "Te": "5 Pd at 2.70 to 2.93 Å and 2 Sn at 3.32 and 3.58 Å"}, "lowest_mixture_of_other_formulas": [{"formula": "PdSnTe", "space_group": "Pbca", "share_of_atoms": 0.686, "formation_energy_eV_per_atom": -0.449, "structure_is_from": "the Materials Project"}, {"formula": "Pd5SnTe2", "space_group": "I4/mmm", "share_of_atoms": 0.229, "formation_energy_eV_per_atom": -0.447, "structure_is_from": "Alexandria"}, {"formula": "Pd2Sn", "space_group": "Pnma", "share_of_atoms": 0.086, "formation_energy_eV_per_atom": -0.528, "structure_is_from": "the Materials Project"}], "energy_above_that_mixture_meV_per_atom": 71}, "structure": {"cell": {"a": 7.023, "b": 6.82, "c": 6.913, "beta": 106.08}, "sites": [["Pd", "2a", 0, 0, 0], ["Pd", "4e", 0.2637, 0.0183, 0.7484], ["Sn", "4e", 0.3829, 0.1462, 0.1365], ["Te", "4e", 0.1479, 0.6546, 0.8709]], "relaxed_in": "r²SCAN", "before_relaxation": {"source": "a calculated one from the Alexandria database", "space_group": "P2_1/c", "cell": {"a": 7.039, "b": 6.91, "c": 6.967, "beta": 106.51}, "sites": [["Pd", "2a", 0, 0, 0], ["Pd", "4e", 0.2586, 0.0205, 0.745], ["Sn", "4e", 0.387, 0.1491, 0.1352], ["Te", "4e", 0.1445, 0.6581, 0.8729]]}}, "notes_on_the_results": {"notes": ["Through its 4 Te, Pd1 shares edges with 4 Pd, and corners with 8 Pd (Pd–Te–Pd 86 to 132°). Through its 3 Te, Pd2 shares edges with 3 Pd, and corners with 6 Pd (Pd–Te–Pd 86 to 132°). That count leaves out Sn.", "Another structure of this formula, one built by analogy with a form of Pd₃Pb₂Te₂, in space group Pmmn, lies 50 meV per atom above the crystal.", "No lower state came from starting with parallel or opposed spins."]}, "run_times": {"relaxation_and_ground_state": ["The learned potential PET-MAD, first guess at the structure, which DFT may not use (14 atoms): 12 s on 4 vCPUs (AMD EPYC).", "r²SCAN single point, 4 runs (14 atoms): from 29 s (126 k-points, light settings) to 40 s (5×5×5 k-mesh, light settings) on 4 vCPUs (Intel Xeon), summing to 2.3 min.", "r²SCAN single point, 10 runs: from 7 s (14 atoms, 150 k-points, light settings) to 74 s (28 atoms, 63 k-points, spin-polarised, light settings) on 16 vCPUs, summing to 3.7 min.", "r²SCAN relaxation (14 atoms, 126 k-points, 6 steps): 19 s on 16 vCPUs (AMD EPYC).", "r²SCAN single point with band energies (14 atoms, 144 k-points, bands at 222 k-points): 26 s on 16 vCPUs (AMD EPYC).", "r²SCAN single point with density of states (14 atoms, 72 k-points, 576-point k-mesh for the density of states): 12 s on 16 vCPUs (AMD EPYC).", "r²SCAN+SOC single point with density of states (14 atoms, 72 k-points, 576-point k-mesh for the density of states): 56 s on 16 vCPUs (AMD EPYC).", "Together these used 99 vCPU-minutes."]}}